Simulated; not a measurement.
{"formula": "AsTeS2", "space_group": "P1", "property": "large polarons", "method": {"name": "r²SCAN+rVV10, by Fröhlich's model and Feynman's solution of it, from the band masses, the Born charges and the vibrations at Γ, with the response to a field in r²SCAN", "program": "dft", "known_error": "In our tests on six simple semiconductors and halides, the electrons' coupling lay within 20% of the value that follows from measurements in five (listed by Devreese, arXiv:cond-mat/0004497) and was half of it in CuCl (whose measured phonon we took from memory), and holes, edges of d or f bands and compounds of Pb, Bi or Po weren't tested."}, "notes": ["Spin–orbit coupling is left out. Where an edge is made of the levels of As or Te, other than s levels, it can change that carrier's mass severalfold, and the other values change with the mass.", "Masses are in electron masses, at the polar phonons' energy from each band edge, and α is the Fröhlich coupling. The model leaves out short-range forces, which can trap a carrier whatever its α.", "Here k is in the reciprocal vectors of the cell that is given.", "The remaining notes are on the crystal's structure and ground state.", "Without spin–orbit coupling, a narrow gap in r²SCAN+rVV10 of a compound of Sb, Te, Hg or Tl can be too wide as well as too narrow."], "caution": "Some of these results are doubtful; see the notes after them.", "structure": {"cell": {"a": 4.69, "b": 5.939, "c": 8.719, "alpha": 89.66, "beta": 103.19, "gamma": 80.17}, "sites": [["As", "1a", 0, 0, 0], ["As", "1a", 0.5466, 0.5729, 0.9032], ["Te", "1a", 0.1505, 0.0388, 0.4336], ["Te", "1a", 0.3268, 0.5675, 0.4662], ["S", "1a", 0.1591, 0.5255, 0.7042], ["S", "1a", 0.2487, 0.6364, 0.0786], ["S", "1a", 0.58, 0.9339, 0.8266], ["S", "1a", 0.7599, 0.0536, 0.1997]], "relaxed_in": "r²SCAN+rVV10", "starting_structure": "a calculated one from the Alexandria database"}, "values": {"electron_frohlich_coupling": 0.432, "electron_polaron_binding_meV": 11, "electron_polaron_mass_m_e": 0.38, "hole_frohlich_coupling": null, "hole_polaron_binding_meV": null, "hole_polaron_mass_m_e": null, "mean_longitudinal_polar_phonon_meV": 24}, "ground_state": {"method": "r²SCAN+rVV10", "program": "dft", "energy_above_hull_meV_per_atom": 63, "magnetic_order": "none"}, "notes_on_the_results": {"notes": ["ε∞ is 7.81 and ε₀ is 9.43, and 1/ε∞ − 1/ε₀, as a mean over directions, is 0.0233. The longitudinal polar modes that screen most lie between 8 and 43 meV. One mean stands for them only roughly.", "Electrons, at the zone-boundary point k = (0, 0.5, 0): the conductivity mass is 0.35, and α uses ⟨√m⟩² = 0.51. Summed over the polar modes, α is 0.43, and with a mean phonon of 25 meV the length √(ħ/2mω) is 17.2 Å. The polaron is bound by 11.1 meV, and its mass is 0.38. With the band's anisotropy, the coupling is taken to add to the polaron's mass as α = 0.60 would in a round band. By direction and band, the masses run from about 0.14 to 1.7 or more, so one mass stands for them only roughly. Another valley at the zone-boundary point k = (0, 0.5, 0.5), 0.06 eV further from the gap, is left out.", "Holes, at a point near k = (0.39, 0.5, 0.28): the conductivity mass is 0.54, and α uses ⟨√m⟩² = 0.73. Summed over the polar modes, α is 0.51, and with a mean phonon of 25 meV the length √(ħ/2mω) is 14.4 Å. The polaron is bound by 12.9 meV, and its mass is 0.61. With the band's anisotropy, the coupling is taken to add to the polaron's mass as α = 0.67 would in a round band. By direction and band, the masses run from about 0.23 to 2.7 or more, so one mass stands for them only roughly. None of these numbers for the holes counts as a value, since in r²SCAN+rVV10 another valley at the zone-boundary point k = (0, 0.5, 0.5), or a flat stretch of the band, lies within 0.05 eV of their edge, and the model leaves that out.", "With so narrow a calculated gap, ε∞ and a light band's mass can be far off, and the polarons' values with them.", "The remaining notes are on the crystal's structure and ground state.", "The crystal's relaxation moved far from the starting structure.", "Started from a learned potential's guess instead, DFT relaxes the crystal into another form, with space group P1 and 29.14 Å³ per atom, which is 13 meV per atom lower, and which the energy above the hull doesn't count."]}, "run_times": {"this_property": ["r²SCAN+rVV10 finite-difference Γ-point phonons with their ground state (8 atoms, 108 k-points): 3.4 min on 16 vCPUs (AMD EPYC).", "r²SCAN DFPT permittivity and Born charges with their ground state (8 atoms, 108 k-points, 208-point k-mesh for the density and further k-points of its own for the field's response): 6.5 min on 4 vCPUs (Intel Xeon 6975P-C).", "r²SCAN+rVV10 single point with band energies, 8 runs (8 atoms, 48 k-points): from 9 s (bands at 1 k-point) to 37 s (bands at 393 k-points) on 4 vCPUs, summing to 2.7 min.", "Together these used 91 vCPU-minutes."]}}